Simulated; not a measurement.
{"formula": "Sr2Ag2USe5", "space_group": "C2/m", "property": "orbital make-up of the electronic states", "method": {"name": "r²SCAN+rVV10, with Löwdin's projections of the states", "program": "our DFT code", "known_error": "In our tests on 61 crystals, our DFT code and VASP agreed within 0.05 eV on a centre and 1 point on a share nine times in ten, but another choice of orbitals often changes a share by 10 to 60% of itself, and typically moves a centre by 0.1 eV, or by 0.3 for an early metal's d and 0.7 for a metal's p."}, "notes": ["Our DFT code projects the states on free atoms' orbitals, made orthogonal by Löwdin's method, and our own script averages over energy, so counts and shares are approximate.", "A shell's centre is the mean energy of the middle 80% of its filled states, over all its element's atoms, and its marks are the means around their 10% and 90% points. Its count includes its share of the bonds, so a formally empty shell has one too.", "Energies are from the valence-band top, and states are counted down to −12 eV, or −17 for U 6d and Se 4p. A shell may have gaps between its marks, so its centre is a mean and needn't be a level. Weight in a distant band can pull a mark far out, and the centre too.", "In reality the 5f states of U are much changed by spin–orbit coupling and by correlation, which are left out, so their figures are only a rough guide.", "The shares of the highest filled and the lowest empty state are means over any states that are degenerate with them. Those within 0.3 eV can differ, since a flatter band nearby can outweigh that state.", "The rest of the states lies in shells that aren't named, such as most elements' outer s, or in no orbital, as between the atoms. Most metals' empty p shells aren't projected on, so their neighbours' counts and shares take in part of that weight.", "The empty d shell of Sr is projected on for the shares, and not for the counts.", "The d shells of Sr and U are wide enough to take in part of the neighbours' states, so their weight in the filled states can be too high.", "These states are calculated without spin–orbit coupling, which would split Se 4p.", "The remaining notes are on the crystal's structure and ground state.", "A partly filled 5f shell has several states in r²SCAN, and a calculation can end in one that is up to 0.1 eV per atom above the lowest, with another gap and another ranking of the magnetic orders.", "The ground state's moments on uranium are the spins alone, without the orbital moments that spin–orbit coupling brings. The real moments on uranium, and their order, may be quite different, or they may vanish.", "r²SCAN puts the filled 5f levels of uranium too high and the empty ones too low, so the real gap may be much wider than r²SCAN's.", "With spin–orbit coupling a gap in r²SCAN+rVV10 is usually too narrow, so it needn't be nearer the real one than the gap without.", "r²SCAN+rVV10 can choose the wrong magnetic order, or give one to a crystal that really has none."], "caution": "The crystal's structure or ground state is in some doubt; see the notes after the results.", "structure": {"cell": {"a": 14.037, "b": 4.216, "c": 10.279, "beta": 120.4}, "sites": [["Ag", "4i", 0.4145, 0, 0.6752], ["Sr", "4i", 0.1602, 0, 0.7281], ["U", "2a", 0, 0, 0], ["Se", "2d", 0, 0.5, 0.5], ["Se", "4i", 0.1826, 0, 0.2927], ["Se", "4i", 0.3851, 0, 0.062]], "relaxed_in": "r²SCAN+rVV10", "starting_structure": "a calculated one, made by putting other elements into a structure from the Materials Project or the Crystallography Open Database and relaxing it with the learned potential PET-OMat"}, "values": {"filled_shells": {"Ag 4d": {"electrons_per_atom": 9.8, "centre_eV": -4.07, "lower_mark_eV": -4.9, "upper_mark_eV": -2.0}, "U 6d": {"electrons_per_atom": 2.4, "centre_eV": null, "lower_mark_eV": null, "upper_mark_eV": -1.8}, "U 5f": {"electrons_per_atom": 3.0, "centre_eV": -0.84, "lower_mark_eV": -2.4, "upper_mark_eV": -0.3}, "Se 4p": {"electrons_per_atom": 4.9, "centre_eV": -2.81, "lower_mark_eV": -4.8, "upper_mark_eV": -1.2}}, "shares_within_0.3_eV_of_the_valence_band_top_percent": {"U 5f": 83, "Se 4p": 9, "U 6d": 4, "Sr 4d": 2, "Ag 4d": 1, "the rest": 1}, "shares_within_0.3_eV_of_the_conduction_band_bottom_percent": {"U 5f": 69, "Se 4p": 23, "Sr 4d": 2, "Ag 4d": 2, "U 6d": 1, "the rest": 4}, "shares_of_the_highest_filled_state_percent": {"U 5f": 84, "Se 4p": 14, "Sr 4d": 1, "Ag 4d": 1, "the rest": 1}, "shares_of_the_lowest_empty_state_percent": {"U 5f": 73, "Se 4p": 19, "Sr 4d": 3, "Ag 4d": 1, "the rest": 4}}, "ground_state": {"method": "r²SCAN+rVV10", "program": "our DFT code", "energy_above_hull_meV_per_atom": 8, "magnetic_order": "antiferromagnetic", "kind_of_order_is_decided_in_this_method": false}, "notes_on_the_results": {"notes": ["Part of U 6d lies far down, among the s bands, which pull its lower mark down to −13.1 eV, and can pull its centre too, which comes out at −4.55 eV, so neither is given as a value.", "The remaining notes are on the crystal's structure and ground state.", "The magnetic order is undecided, since the lowest states are too close to rank with confidence.", "The gap depends on the order: in r²SCAN+rVV10 and on the same k-points, another state, with a net moment of 2.0 μB per formula unit, has a gap that is 0.06 eV narrower.", "The ground state's band edges weren't searched for again with spin–orbit coupling, so its gap with that may be too wide."]}, "run_times": {"this_property": ["Our DFT code, r²SCAN+rVV10 single point with density of states, 2 runs (20 atoms, 147 k-points, 784-point k-mesh for the density of states, spin-polarised): 9.9 to 14 min each on 16 vCPUs (Intel Xeon).", "Of these, the runs added for the analysis of the shells (methods run: r²SCAN+rVV10) used 2.6 vCPU-hours.", "Of these, the runs added for the analysis of the band edges (methods run: r²SCAN+rVV10) used 3.7 vCPU-hours.", "A calculation may also rest on runs that weren't added for it."]}}